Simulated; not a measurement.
{"formula": "La5ScMg6", "space_group": "Cmmm", "property": "orbital make-up of the electronic states", "method": {"name": "r²SCAN, with Löwdin's projections of the states", "program": "our DFT code", "known_error": "In our tests on 61 crystals, our DFT code and VASP agreed within 0.05 eV on a centre and 1 point on a share nine times in ten, but another choice of orbitals often changes a share by 10 to 60% of itself, and typically moves a centre by 0.1 eV, or by 0.3 for an early metal's d and 0.7 for a metal's p."}, "notes": ["Our DFT code projects the states on free atoms' orbitals, made orthogonal by Löwdin's method, and our own script averages over energy, so counts and shares are approximate.", "A shell's centre is the mean energy of the middle 80% of its filled states, over all its element's atoms, and its marks are the means around their 10% and 90% points. Its count includes its share of the bonds, so a formally empty shell has one too.", "Energies are from the Fermi level, and states are counted down to −12 eV, or −17 for La 5d and Sc 3d. A shell may have gaps between its marks, so its centre is a mean and needn't be a level. Weight in a distant band can pull a mark far out, and the centre too.", "Densities of states are of both spins, and are converged to about 5%, except beside narrow peaks and in dips. Those at the Fermi level are averaged over about 0.1 eV, so beside a steep edge they take in its tail.", "The rest of the states lies in shells that aren't named, such as most elements' outer s, or in no orbital, as between the atoms. Most metals' empty p shells aren't projected on, so their neighbours' counts and shares take in part of that weight.", "The d shells of La and Sc are wide enough to take in part of the neighbours' states, so their weight in the filled states and at the Fermi level can be too high.", "The f shell of La is empty in the free atom, so its count is mixed in from other states, and its weight in the filled states and at the Fermi level depends much on the projection."], "caution": "The crystal's structure or ground state is in some doubt; see the notes after the results.", "values": {"filled_shells": {"La 5d": {"electrons_per_atom": 2.8, "centre_eV": -1.1, "lower_mark_eV": -2.7, "upper_mark_eV": -0.2}, "La 4f": {"electrons_per_atom": 0.1, "centre_eV": -0.6, "lower_mark_eV": -1.7, "upper_mark_eV": -0.1}, "Sc 3d": {"electrons_per_atom": 1.8, "centre_eV": -0.79, "lower_mark_eV": -2.4, "upper_mark_eV": -0.1}}, "states_at_the_fermi_level_per_eV_per_atom": 1.05, "mean_states_per_eV_per_atom_in_ranges_from_the_fermi_level": {"−1.5 to 0 eV": 0.92, "−0.3 to 0 eV": 1.02, "0 to 0.3 eV": 0.96, "0 to 1.5 eV": 1.1}, "shares_at_the_fermi_level_percent": {"La 5d": 59, "Sc 3d": 13, "La 4f": 5, "the rest": 22}, "states_at_the_fermi_level_per_eV_per_atom_of_its_element": {"La 5d": 1.48, "La 4f": 0.14, "Sc 3d": 1.68}}, "structure": {"cell": {"a": 5.504, "b": 16.56, "c": 7.926}, "sites": [["La", "2a", 0, 0, 0], ["La", "4i", 0, 0.324, 0], ["La", "4j", 0, 0.3347, 0.5], ["Sc", "2d", 0, 0, 0.5], ["Mg", "4l", 0, 0.5, 0.2628], ["Mg", "8n", 0, 0.1577, 0.2636]], "relaxed_in": "r²SCAN", "starting_structure": "a calculated one from the Alexandria database"}, "ground_state": {"method": "r²SCAN", "program": "our DFT code", "energy_above_hull_meV_per_atom": 28, "magnetic_order": "ferrimagnetic", "kind_of_order_is_decided_in_this_method": false}, "notes_on_the_results": {"notes": ["Within 1.5 eV of the Fermi level the density of states, per eV and atom and averaged over about 0.1 eV, is highest (1.89) at the upper end of that range. Within 1.5 eV of the Fermi level it is lowest (0.33) at the lower end of that range.", "The remaining notes are on the crystal's structure and ground state.", "The magnetic order is undecided, since the lowest states are too close to rank with confidence. DFT often gives a metal weak moments that the real one lacks, so this one's may not be real."]}, "run_times": {"this_property": ["Our DFT code, r²SCAN single point with density of states (12 atoms, 245 k-points, 1,521-point k-mesh for the density of states, spin-polarised): 2.5 min on 16 vCPUs (AMD EPYC)."]}}